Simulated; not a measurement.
{"material": "P6₃/mmc NbSe₂(0001) on Fm-3m NbN(100)", "family": "joints between two conductors", "design": {"substrate": "NbN", "film": "NbSe2", "fit": 1}, "method": "One abrupt interface between two stoichiometric slabs in vacuum, at 0 K, with the film strained to the substrate. Indices are on the axes of each space group's standard setting. Each crystal was relaxed beforehand in r²SCAN+rVV10 in VASP. The learned potential PET-MAD ranked its faces and endings, and with D3 chose the arrangement, and but for magnetic metals and some other magnets set the film's thinning and inner displacements and each slab's far face, which DFT holds as they are. r²SCAN+rVV10 in our DFT code (PAW, 480 eV, dipole correction) relaxed up to 6 Å on each side of the interface, and the same atoms of each slab alone, for up to three pairs of endings. The values are those of the pair with the highest work of separation less the cost of its two cuts, which is the potential's less what the bare slabs gain in DFT.", "check_against_measurements": {"summary": "The works were compared with published values for 30 pairs. The 6 pairs of solid elements, whose values rest on estimated surface energies, were 0.27 J/m² off (root mean square), but the 24 of a metal on a carbide, nitride or boride, mostly measured as liquid drops and then raised by 28% (the median by which the solid metals' calculated surface energies exceed their liquids' measured surface tensions), were 1.3 J/m² too high on average, and their differences hardly beat predicting none (1.15 against 1.26 J/m²). The work functions of 41 faces, nearly all of elements, were 0.31 eV off, and 0.11 eV too low on average. Works between other compounds, and the distance, are unchecked. About a fifth of the library was added after this comparison: most of its magnets, ordered alloys and semimetals, every crystal of over 24 atoms, and those with Pr, Nd or a noble gas.", "properties": {"work of separation": {"bar": "missed, with an error in a change of 1.18 J/m², against a bar of 0.45 and 1.44 for predicting no change", "least_change_taken_as_resolved": "1.45 J/m²"}, "contact potential": {"bar": "missed, with an error in a change of 0.41 eV, against a bar of 0.30 and 0.82 for predicting no change", "least_change_taken_as_resolved": "0.45 eV"}}}, "warnings": ["Nothing tests how far the two crystals would react in time, or whether this interface could be grown. Other faces, endings or oxygen contents can give very different values."], "substrate": {"formula": "NbN", "space_group": "Fm-3m", "lattice_lengths_A": [4.404, 4.404, 4.404], "face": "(100)", "cells_in_the_ending": 1, "outer_planes_before_relaxing": "NbN, NbN at 2.2 Å", "on_the_relaxed_bare_face": "each element's outermost atom lies at a depth of 0.0 Å for N and 0.4 Å for Nb", "bare_work_function_eV": 3.06}, "film": {"formula": "NbSe2", "space_group": "P6_3/mmc", "lattice_lengths_A": [3.467, 3.467, 12.687], "face": "(0001)", "cells_in_the_ending": 1, "outer_planes_before_relaxing": "Se, Nb at 1.7 Å", "on_the_relaxed_bare_face": "each element's outermost atom lies at a depth of 0.0 Å for Se and 1.6 Å for Nb", "note": "The lattice lengths are the unstrained crystal's, and the bare levels the strained film's.", "bare_work_function_eV": 5.86}, "fit": "7 cells of NbSe₂(0001) on 8 of NbN(100), with [1-100] along [011], in 77.6 Å² and 138 atoms; the film is strained by +3.7% and +2.7% in the plane and −2.3% along its normal", "values": {"work_of_separation_J_per_m2": 1.72, "shortest_distance_across_A": 2.71, "contact_potential_eV": 2.8}, "standard_errors": {}, "definitions": {"work_of_separation_J_per_m2": "The energy to part the interface into two relaxed slabs, with the film still strained.", "shortest_distance_across_A": "The shortest distance between an atom of the substrate and one of the film.", "contact_potential_eV": "The film's work function less the substrate's, on the bare faces that join."}, "search": ["the learned potential PET-MAD, with D3's dispersion, relaxed 32 placings, and has a work of separation of 1.71 J/m² for this one", "NbN ends, before relaxing and in one cell of its face, in NbN, NbN at 2.2 Å", "NbSe₂ ends, before relaxing and in one cell of its face, in Se, Nb at 1.7 Å"], "other_endings": [], "bonding": "shortest distance across 2.71 Å (Se–Nb, the film's atom first); contacts within 1.17 times their covalent radii and 0.7 Å of both atoms' shortest: Se–Nb 11.6 per nm² at 2.71–3.32 Å", "structure": {"cell_A": [[-6.229, 0.0, 0.0], [-3.114, -12.457, 0.0], [0.0, 0.0, 38.4]], "symbols": "Nb N Nb N Nb N Nb N Nb N Nb N Nb N Nb N Nb N Nb N Nb N Nb N Nb N Nb N Nb N Nb N Nb N Nb N Nb N Nb N Nb N Nb N Nb N Nb N Nb N Nb N Nb N Nb N Nb N Nb N Nb N Nb N Nb N Nb N Nb N Nb N Nb N Nb N Nb N Nb N Nb N Nb N Nb N Nb N Nb N Nb N Nb N Nb N Se Nb Se Se Nb Se Se Nb Se Se Nb Se Se Nb Se Se Nb Se Se Nb Se Se Nb Se Se Nb Se Se Nb Se Se Nb Se Se Nb Se Se Nb Se Se Nb Se", "substrate_atoms": 96, "positions_from_the_learned_potential_A": [[-4.67, -7.79, 7.94], [-6.22, -9.34, 7.67], [-6.23, -9.34, 9.86], [-4.67, -7.78, 10.05], [-4.67, -7.79, 12.22], [-6.23, -9.34, 12.22], [-6.08, -9.43, 14.37], [-4.77, -7.75, 14.46], [-4.53, -7.81, 16.68], [-6.26, -9.25, 16.6], [-6.12, -9.32, 18.7], [-4.65, -7.76, 18.87], [-4.67, -4.67, 7.94], [-6.22, -6.23, 7.67], [-6.23, -6.23, 9.86], [-4.67, -4.67, 10.05], [-4.67, -4.67, 12.22], [-6.23, -6.23, 12.22], [-6.12, -6.08, 14.38], [-4.48, -4.6, 14.39], [-4.73, -4.69, 16.62], [-6.24, -6.32, 16.59], [-6.12, -6.17, 18.65], [-4.54, -4.66, 18.77], [-4.67, -1.56, 7.94], [-6.22, -3.11, 7.67], [-6.23, -3.11, 9.86], [-4.67, -1.56, 10.05], [-4.67, -1.56, 12.22], [-6.23, -3.11, 12.22], [-6.23, -3.21, 14.4], [-4.55, -1.67, 14.41], [-4.51, -1.42, 16.67], [-6.03, -2.98, 16.59], [-6.18, -3.28, 18.73], [-4.54, -1.59, 18.83], [-7.78, -7.79, 7.94], [-3.11, -9.34, 7.67], [-3.11, -9.34, 9.86], [-7.78, -7.78, 10.05], [-7.79, -7.79, 12.22], [-3.11, -9.34, 12.22], [-3.13, -9.18, 14.38], [-7.61, -7.78, 14.38], [-7.92, -7.78, 16.59], [-3.0, -9.47, 16.57], [-3.15, -9.32, 18.74], [-7.72, -7.78, 18.72], [-1.55, -4.67, 7.94], [-3.11, -6.23, 7.67], [-3.11, -6.23, 9.86], [-1.56, -4.67, 10.05], [-1.56, -4.67, 12.22], [-3.11, -6.23, 12.22], [-3.12, -6.38, 14.37], [-1.59, -4.8, 14.41], [-1.4, -4.54, 16.62], [-3.06, -6.09, 16.55], [-3.1, -6.3, 18.71], [-1.54, -4.73, 18.76], [-1.55, -1.56, 7.94], [-3.11, -3.11, 7.67], [-3.11, -3.11, 9.86], [-1.56, -1.56, 10.05], [-1.56, -1.56, 12.22], [-3.11, -3.11, 12.22], [-2.86, -3.08, 14.36], [-1.41, -1.43, 14.4], [-1.48, -1.67, 16.65], [-3.12, -3.16, 16.56], [-2.95, -2.99, 18.73], [-1.42, -1.53, 18.8], [-4.67, -10.9, 7.94], [-6.22, -12.46, 7.67], [-6.23, -12.46, 9.86], [-4.67, -10.9, 10.05], [-4.67, -10.9, 12.22], [-3.11, 0.0, 12.22], [-6.24, -12.37, 14.38], [-4.48, -10.96, 14.41], [-4.68, -10.81, 16.66], [-2.87, -0.04, 16.57], [-6.18, -12.3, 18.75], [-4.56, -10.93, 18.82], [-7.78, -10.9, 7.94], [-9.34, -12.46, 7.67], [-9.34, -12.46, 9.86], [-7.78, -10.9, 10.05], [-7.79, -10.9, 12.22], [-9.34, -12.46, 12.22], [-9.07, -12.45, 14.37], [-7.78, -10.73, 14.42], [-7.63, -11.02, 16.65], [-9.33, -12.44, 16.59], [-6.03, -0.12, 18.74], [-7.75, -10.84, 18.8], [-4.12, -11.54, 30.73], [-8.28, -11.54, 29.11], [-4.12, -11.54, 27.5], [-6.15, -0.85, 24.64], [-8.23, -11.5, 23.07], [-6.17, -0.75, 21.42], [-4.12, -0.86, 30.73], [-2.05, -0.86, 29.11], [-4.12, -0.86, 27.5], [-3.06, -2.66, 24.64], [-2.0, -0.89, 23.05], [-3.04, -2.69, 21.41], [-4.12, -4.42, 30.73], [-2.05, -4.42, 29.11], [-4.12, -4.42, 27.5], [-3.12, -6.19, 24.61], [-2.01, -4.43, 23.04], [-3.06, -6.21, 21.4], [-1.01, -2.64, 30.73], [-5.16, -2.64, 29.11], [-1.01, -2.64, 27.5], [-6.16, -4.42, 24.6], [-5.11, -2.6, 23.03], [-6.21, -4.32, 21.38], [-4.12, -7.98, 30.73], [-2.05, -7.98, 29.11], [-4.12, -7.98, 27.5], [-3.08, -9.74, 24.65], [-2.03, -7.97, 23.06], [-3.08, -9.7, 21.42], [-7.24, -6.2, 30.73], [-5.16, -6.2, 29.11], [-7.24, -6.2, 27.5], [-6.17, -7.97, 24.62], [-5.16, -6.21, 22.97], [-6.24, -8.07, 21.4], [-7.24, -9.76, 30.73], [-5.16, -9.76, 29.11], [-7.24, -9.76, 27.5], [-6.16, -11.56, 24.64], [-5.15, -9.79, 23.04], [-6.19, -11.64, 21.41]], "relaxed_positions_A": [[-4.67, -7.79, 7.94], [-6.22, -9.34, 7.67], [-6.23, -9.34, 9.86], [-4.67, -7.78, 10.05], [-4.67, -7.79, 12.22], [-6.23, -9.34, 12.22], [-6.22, -9.43, 14.39], [-4.89, -7.76, 14.5], [-4.68, -7.8, 16.75], [-6.36, -9.26, 16.62], [-6.21, -9.16, 18.77], [-4.68, -7.74, 18.97], [-4.67, -4.67, 7.94], [-6.22, -6.23, 7.67], [-6.23, -6.23, 9.86], [-4.67, -4.67, 10.05], [-4.67, -4.67, 12.22], [-6.23, -6.23, 12.22], [-6.29, -6.09, 14.4], [-4.63, -4.62, 14.41], [-4.83, -4.72, 16.65], [-6.36, -6.33, 16.6], [-6.23, -6.21, 18.7], [-4.65, -4.64, 18.81], [-4.67, -1.56, 7.94], [-6.22, -3.11, 7.67], [-6.23, -3.11, 9.86], [-4.67, -1.56, 10.05], [-4.67, -1.56, 12.22], [-6.23, -3.11, 12.22], [-6.35, -3.2, 14.35], [-4.67, -1.67, 14.44], [-4.61, -1.43, 16.73], [-6.09, -3.01, 16.54], [-6.31, -3.28, 18.76], [-4.71, -1.57, 18.92], [-7.78, -7.79, 7.94], [-3.11, -9.34, 7.67], [-3.11, -9.34, 9.86], [-7.78, -7.78, 10.05], [-7.79, -7.79, 12.22], [-3.11, -9.34, 12.22], [-3.26, -9.2, 14.35], [-7.76, -7.78, 14.39], [-8.07, -7.78, 16.62], [-3.15, -9.47, 16.57], [-3.22, -9.4, 18.77], [-7.87, -7.77, 18.77], [-1.55, -4.67, 7.94], [-3.11, -6.23, 7.67], [-3.11, -6.23, 9.86], [-1.56, -4.67, 10.05], [-1.56, -4.67, 12.22], [-3.11, -6.23, 12.22], [-3.26, -6.39, 14.35], [-1.72, -4.77, 14.45], [-1.48, -4.54, 16.67], [-3.18, -6.1, 16.55], [-3.21, -6.27, 18.76], [-1.68, -4.72, 18.79], [-1.55, -1.56, 7.94], [-3.11, -3.11, 7.67], [-3.11, -3.11, 9.86], [-1.56, -1.56, 10.05], [-1.56, -1.56, 12.22], [-3.11, -3.11, 12.22], [-2.98, -3.08, 14.36], [-1.53, -1.45, 14.45], [-1.47, -1.65, 16.74], [-3.16, -3.12, 16.6], [-3.14, -2.93, 18.8], [-1.63, -1.56, 18.94], [-4.67, -10.9, 7.94], [-6.22, -12.46, 7.67], [-6.23, -12.46, 9.86], [-4.67, -10.9, 10.05], [-4.67, -10.9, 12.22], [-3.11, 0.0, 12.22], [-6.35, -12.41, 14.34], [-4.64, -10.97, 14.42], [-4.81, -10.85, 16.68], [-2.98, -0.08, 16.55], [-6.3, -12.25, 18.78], [-4.7, -10.9, 18.85], [-7.78, -10.9, 7.94], [-9.34, -12.46, 7.67], [-9.34, -12.46, 9.86], [-7.78, -10.9, 10.05], [-7.79, -10.9, 12.22], [-9.34, -12.46, 12.22], [-9.18, -12.45, 14.37], [-7.87, -10.76, 14.46], [-7.71, -11.01, 16.7], [-9.4, -12.41, 16.6], [-6.28, -0.23, 18.81], [-7.88, -10.83, 18.82], [-4.25, -11.53, 30.92], [-8.41, -11.53, 29.29], [-4.25, -11.53, 27.69], [-6.29, -0.83, 24.72], [-8.36, -11.5, 23.14], [-6.31, -0.75, 21.51], [-4.25, -0.85, 30.92], [-2.18, -0.85, 29.29], [-4.25, -0.85, 27.69], [-3.2, -2.67, 24.7], [-2.14, -0.88, 23.14], [-3.19, -2.69, 21.51], [-4.25, -4.41, 30.92], [-2.18, -4.41, 29.29], [-4.25, -4.41, 27.69], [-3.24, -6.2, 24.65], [-2.12, -4.43, 23.11], [-3.17, -6.2, 21.47], [-1.14, -2.63, 30.92], [-5.29, -2.63, 29.29], [-1.14, -2.63, 27.69], [-6.28, -4.43, 24.68], [-5.28, -2.62, 23.11], [-6.33, -4.31, 21.42], [-4.25, -7.97, 30.92], [-2.18, -7.97, 29.29], [-4.25, -7.97, 27.69], [-3.21, -9.72, 24.7], [-2.13, -7.97, 23.11], [-3.2, -9.71, 21.49], [-7.37, -6.19, 30.92], [-5.29, -6.19, 29.29], [-7.37, -6.19, 27.69], [-6.29, -7.97, 24.68], [-5.31, -6.2, 23.03], [-6.35, -8.07, 21.45], [-7.37, -9.75, 30.92], [-5.29, -9.75, 29.29], [-7.37, -9.75, 27.69], [-6.29, -11.55, 24.71], [-5.29, -9.78, 23.1], [-6.32, -11.64, 21.49]], "largest_force_eV_per_A": 0.076}, "run_times": ["structure search with the learned potential PET-MAD and D3 (138 atoms): 188 s on 16 vCPUs (Intel Xeon).", "r²SCAN+rVV10 relaxation of a slab in our DFT code, 3 runs (42 to 138 atoms): 122 to 1,481 s each on 16 vCPUs (Intel Xeon).", "r²SCAN+rVV10 single point of a slab in our DFT code, 3 runs (42 to 138 atoms): 112 to 469 s each on 16 vCPUs (Intel Xeon)."]}